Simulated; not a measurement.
{"formula": "BaCaIn2Cl6", "space_group": "R3", "property": "electric field gradients and quadrupole couplings", "method": {"name": "r²SCAN+rVV10", "program": "dft", "known_error": "In our tests on 74 crystals, 83 quadrupole couplings of various elements lay typically 10% from the measured ones, and within 25% four times in five, though small ones can be far off."}, "notes": ["The gradients are for atoms at rest. Vzz is the tensor's principal value of largest size. A coupling is the size of eQVzz/h, for the isotope's tabulated quadrupole moment Q (Stone, IAEA, INDC(NDS)-0833, 2021). A site's number counts its element's sites in the structure's order.", "Spin–orbit coupling is left out, which can move the gradients at and beside In. In our tests it moved some heavy elements' by next to nothing, and Bi's in Bi₂Se₃ by over half.", "The remaining notes are on the crystal's structure and ground state.", "The gap of a halide in r²SCAN+rVV10 is typically 25 to 35% too narrow, by our tests."], "caution": "The crystal's structure or ground state is in some doubt; see the notes after the results.", "values": {"sites": {"Ba": {"Vzz_1e21_V_per_m2": 9.99, "asymmetry": 0.0, "isotope": "137Ba", "quadrupole_coupling_size_MHz": 57.0, "highest_NQR_line_MHz": 28.5}, "Ca": {"Vzz_1e21_V_per_m2": 0.93, "asymmetry": 0.0, "isotope": "43Ca", "quadrupole_coupling_size_MHz": 0.913, "highest_NQR_line_MHz": 0.196}, "In1": {"Vzz_1e21_V_per_m2": -5.05, "asymmetry": 0.0, "isotope": "115In", "quadrupole_coupling_size_MHz": 94.2, "highest_NQR_line_MHz": 15.7}, "In2": {"Vzz_1e21_V_per_m2": 0.77, "asymmetry": 0.0, "isotope": "115In", "quadrupole_coupling_size_MHz": 14.3, "highest_NQR_line_MHz": 2.39}, "Cl1": {"Vzz_1e21_V_per_m2": 2.76, "asymmetry": 0.25, "Vzz_axis": "at right angles to c", "isotope": "35Cl", "quadrupole_coupling_size_MHz": 5.45, "highest_NQR_line_MHz": 2.75}, "Cl2": {"Vzz_1e21_V_per_m2": 3.01, "asymmetry": 0.62, "Vzz_axis": "towards a neighbouring In", "isotope": "35Cl", "quadrupole_coupling_size_MHz": 5.95, "highest_NQR_line_MHz": 3.16}}}, "structure": {"cell": {"a": 7.941, "c": 16.888}, "sites": [["Ba", "3a", 0, 0, 0], ["Ca", "3a", 0, 0, 0.4811], ["In", "3a", 0, 0, 0.2446], ["In", "3a", 0, 0, 0.7521], ["Cl", "9b", 0.0782, 0.3439, 0.5475], ["Cl", "9b", 0.0845, 0.6793, 0.0379]], "relaxed_in": "r²SCAN+rVV10", "starting_structure": "a calculated one from the Alexandria database"}, "ground_state": {"method": "r²SCAN+rVV10", "program": "dft", "energy_above_hull_meV_per_atom": 85, "magnetic_order": "none"}, "notes_on_the_results": {"notes": ["By Löwdin's projections, Cl1's p orbital along the axis of Vzz holds 1.81 electrons, and the two across it 1.85 each on average; Cl2's p orbital along the axis of Vzz holds 1.79 electrons, and the two across it 1.84 each on average. These counts move charge from anions to cations, so they compare only between sites with like neighbours, and to about 0.03 electron. In our tests an imbalance of under 0.2 electron followed the gradient poorly.", "The remaining notes are on the crystal's structure and ground state.", "The crystal's relaxation moved far from the starting structure."]}, "run_times": {"this_property": ["r²SCAN+rVV10 single point with electric field gradients (10 atoms, 5×5×5 k-mesh): 27 s on 4 vCPUs (Intel Xeon).", "r²SCAN+rVV10 single point (10 atoms, 5×5×5 k-mesh): 34 s on 4 vCPUs (Intel Xeon).", "Together these used 4.1 vCPU-minutes."]}}